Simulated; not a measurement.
{"formula": "C20H26CuN4O8", "space_group": "P-1", "property": "band gap", "method": {"name": "HSE06, without phonons or spin–orbit coupling", "program": "dft", "known_error": "In our tests on nine magnetic oxides of copper, HSE06's gap was always wider than the measured one, by 1.4 eV on average."}, "notes": ["Whether the gap is direct is judged in the zone of the magnetic cell, which is twice as large as the crystal's primitive cell and folds its bands.", "Excitations within a partly filled d shell can absorb light far below this gap.", "The remaining notes are on the crystal's structure and ground state.", "r²SCAN binds monovalent Cu in oxides too weakly against divalent Cu and the metal, by about 0.1 eV for each Cu atom in our test against measurement. So it makes Cu₂O unstable against CuO and Cu, though the real one is stable.", "r²SCAN+rVV10 can choose the wrong magnetic order, or give one to a crystal that really has none."], "caution": "The crystal's structure or ground state is in some doubt; see the notes after the results.", "structure": {"cell": {"a": 6.056, "b": 7.027, "c": 13.034, "alpha": 89.88, "beta": 104.76, "gamma": 100.8}, "sites": [["N", "2i", 0.0201, 0.7588, 0.4639], ["N", "2i", 0.1995, 0.2237, 0.9662], ["H", "2i", 0.0656, 0.3662, 0.0451], ["H", "2i", 0.2139, 0.3092, 0.6861], ["H", "2i", 0.1248, 0.6782, 0.6163], ["H", "2i", 0.0873, 0.0595, 0.6585], ["H", "2i", 0.2082, 0.0378, 0.2644], ["H", "2i", 0.2347, 0.5726, 0.819], ["H", "2i", 0.306, 0.172, 0.5969], ["H", "2i", 0.233, 0.6712, 0.3763], ["H", "2i", 0.3292, 0.9096, 0.4355], ["H", "2i", 0.3106, 0.7639, 0.1777], ["H", "2i", 0.3285, 0.355, 0.3214], ["H", "2i", 0.3587, 0.7047, 0.5151], ["H", "2i", 0.4764, 0.3671, 0.9166], ["Cu", "1a", 0, 0, 0], ["C", "2i", 0.0237, 0.2837, 0.4427], ["C", "2i", 0.1569, 0.1922, 0.6246], ["C", "2i", 0.2484, 0.7612, 0.4471], ["C", "2i", 0.2777, 0.869, 0.8714], ["C", "2i", 0.3341, 0.7178, 0.8189], ["C", "2i", 0.3529, 0.0608, 0.2284], ["C", "2i", 0.3637, 0.2277, 0.9191], ["C", "2i", 0.4077, 0.0611, 0.8711], ["C", "2i", 0.409, 0.9104, 0.1788], ["C", "2i", 0.484, 0.2489, 0.2298], ["O", "2i", 0.1094, 0.8288, 0.9186], ["O", "2i", 0.1859, 0.4029, 0.0057], ["O", "2i", 0.2112, 0.2794, 0.4217], ["O", "2i", 0.4382, 0.4014, 0.2778]], "relaxed_in": "r²SCAN+rVV10", "starting_structure": "a measured one from the Crystallography Open Database"}, "values": {"band_gap_eV": 3.24, "gap_type": "indirect, but nearly direct", "least_direct_gap_eV": 3.26, "sizes_of_the_largest_moments_within_atomic_spheres_μB": {"Cu": 0.71}}, "ground_state": {"method": "r²SCAN+rVV10", "program": "dft", "energy_above_hull_meV_per_atom": 241, "band_gap_eV": 1.65, "magnetic_order": "antiferromagnetic"}, "notes_on_the_results": {"notes": ["The remaining notes are on the crystal's structure and ground state.", "The crystal's relaxation moved far from the starting structure.", "Its volume ends 8% smaller than in the measured structure from which it began. The calculation leaves out thermal and zero-point expansion."]}, "run_times": {"this_property": ["HSE06 single point with band energies (118 atoms, 6 k-points, bands at 8 k-points, spin-polarised): 2.2 min on 32 vCPUs (Intel Xeon)."]}}